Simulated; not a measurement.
{"series": "TiF4* + H* → TiF3* + HF* on C54-TiSi₂(111)", "what_changes": "the layer that covers the face", "about": "These values are gathered from the members' own records, and the series may have further members that aren't given here. A pair of members is compared in the methods that have both. The methods disagree on it if two put it in opposite orders, each by more than any stated margin, and it's otherwise too close to tell if one is within that margin. Signs are counted likewise. A percentage is null where the mean size is within the margin. Agreement between methods doesn't show that they're right.", "quantities": [{"quantity": "the top above the reactants, in eV", "methods_and_checks": ["Plane-wave PAW DFT. rev-vdW-DF2 made the structures and vibrations, from starts that learned potentials proposed, and r²SCAN+rVV10, optB88-vdW and RPBE are single points on those structures. optB88-vdW is close kin to rev-vdW-DF2, so their agreement shows little. RPBE has no dispersion, so it binds large fragments too weakly, to the slab and to each other. A star marks what is adsorbed. Energies are electronic, with no zero-point energy unless they say so. PET-MAD ran with D3 dispersion. A covered cell keeps its whole layer, and no barrier to getting through that is counted. Against 15 barriers of small molecules on Ru, Rh, Ir and NiAl, derived from measurements (three are those of functionals that match molecular beams, one of them RPBE), the mean absolute error was 0.41 eV (46% of the mean size) in rev-vdW-DF2, 0.50 (55%) in r²SCAN+rVV10, 0.35 (39%) in optB88-vdW and 0.16 (18%) in RPBE. On average rev-vdW-DF2 put the 7 from the gas 0.56 eV (77%) too low, the 5 splittings on the surface 0.29 eV (31%) too low and the 3 recombinations 0.28 eV (22%) too high. In rev-vdW-DF2, 29 differences between them of over 0.2 eV (0.87 on average) were 58% off, and 86% had the right sign. So rev-vdW-DF2 missed our pass mark (0.2 eV and 25%, with differences under 50% off and 85% right in sign). RPBE met it. Trends between faces are barely tested. No measured case had a halogen, a precursor or a large ligand, or was on Mo or a silicide. That check is of clean faces. Among spectators only two values were checked, water's binding among O on Ru and CO's barrier to burning among O on Rh (with 0.44 of a layer, against the measured 0.5), and the mean absolute error was 0.18 eV (20% of the mean size) in rev-vdW-DF2, 0.33 (37%) in r²SCAN+rVV10, 0.18 (21%) in optB88-vdW and 0.27 (30%) in RPBE. These are too few for a pass."], "members": [{"member": "none", "rev-vdW-DF2": 1.47, "r²SCAN+rVV10": 1.48, "optB88-vdW": 1.51, "RPBE": 1.74}, {"member": "H*, 24 in the cell, or 17.6 a nm²", "note": "Its own record lists doubts. ", "rev-vdW-DF2": 2.83, "r²SCAN+rVV10": 2.9, "optB88-vdW": 2.94, "RPBE": 3.16}], "agreement": {"margin": 0.05, "all methods but RPBE": {"on_each_member's_sign": {"agree": 2, "disagree": 0}, "on_each_pair's_order": {"agree": 1, "disagree": 0}}, "all methods": {"on_each_member's_sign": {"agree": 2, "disagree": 0}, "on_each_pair's_order": {"agree": 1, "disagree": 0}}, "r²SCAN+rVV10 against rev-vdW-DF2": {"on_each_member's_sign": {"agree": 2, "disagree": 0}, "on_each_pair's_order": {"agree": 1, "disagree": 0}, "mean_difference": 0.04, "mean_absolute_difference_as_percent_of_the_mean_size": 1.9, "mean_absolute_difference_in_changes_between_members_as_percent_of_their_mean_size": 4.4}, "optB88-vdW against rev-vdW-DF2": {"on_each_member's_sign": {"agree": 2, "disagree": 0}, "on_each_pair's_order": {"agree": 1, "disagree": 0}, "mean_difference": 0.075, "mean_absolute_difference_as_percent_of_the_mean_size": 3.5, "mean_absolute_difference_in_changes_between_members_as_percent_of_their_mean_size": 5.1}, "RPBE against rev-vdW-DF2": {"on_each_member's_sign": {"agree": 2, "disagree": 0}, "on_each_pair's_order": {"agree": 1, "disagree": 0}, "mean_difference": 0.3, "mean_absolute_difference_as_percent_of_the_mean_size": 14.0, "mean_absolute_difference_in_changes_between_members_as_percent_of_their_mean_size": 4.4}}}]}